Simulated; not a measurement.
{"formula": "Sr3MgPtO6", "space_group": "R-3c", "property": "point defect", "of": {"defect": "Mg vacancy"}, "method": {"name": "DD-RSH-CAM supercell at one k-point, with the atoms held where r²SCAN left them after a search in PBEsol, and corrected for its size", "program": "VASP 6.6.1, with our DFT code for the band gap and the permittivities, and pydefect 0.10.1 for the correction"}, "notes": ["Charges from +2 to −2 were calculated, in a supercell of 66 atoms whose images lie 9.6 Å apart. There, at one mean-value k-point, away from Γ, VASP relaxed 29 defect structures with PBEsol, and then, with r²SCAN, the best at each charge that the defect held. A relaxation stops, often at its first step in the second functional, once it is predicted to gain under 4 meV more in the first or 8 meV in the second, and that gain is counted. One that runs out of steps may have up to 50 meV left. The size correction (after Kumagai and Oba) uses a static permittivity of 11.6 to 11.9 by axis.", "At a charge of 0 or above, the vacancy's holes can bond the anions around it in many ways. So further starting structures brought those anions together, or moved one towards the empty site. The most promising new structures, if any, were also relaxed in r²SCAN, and count where it finds them clearly lower. A still lower one isn't ruled out.", "Each charge's spin was chosen at a k-point that splits degenerate levels, and in PBEsol unless another came close there, so a higher one may be the true one.", "The remaining notes are on the crystal's structure and ground state.", "In our tests on compounds of Rh, Ir, Pd, Pt or Au with oxygen or a halogen, the gap in r²SCAN was typically 30 to 50% narrower than HSE06's, which may itself be too wide."], "caution": "Some of these results are doubtful; see the notes after them.", "values": {"host_band_gap_eV": 6.13, "stable_charges": [0, -1, -2], "further_charges_may_be_stable": true, "transition_levels": [{"charges": "0/-1", "above_valence_band_eV": 1.46, "below_conduction_band_eV": 4.68}, {"charges": "-1/-2", "above_valence_band_eV": 1.93, "below_conduction_band_eV": 4.21}]}, "structure": {"cell": {"a": 9.637, "c": 11.114}, "sites": [["Sr", "18e", 0.3655, 0, 0.25], ["Mg", "6a", 0, 0, 0.25], ["Pt", "6b", 0, 0, 0], ["O", "36f", 0.0211, 0.1724, 0.3841]], "relaxed_in": "r²SCAN", "starting_structure": "a measured one from the Crystallography Open Database"}, "ground_state": {"method": "r²SCAN", "program": "our DFT code", "energy_above_hull_meV_per_atom": 0, "magnetic_order": "none"}, "notes_on_the_results": {"notes": ["VASP then ran DD-RSH-CAM on six of the defect's structures and on the perfect cell, with the atoms held. Those are the states that were stable in r²SCAN or might become so, and the hybrid hasn't tested any other charge. The valence-band top is the perfect cell's highest level, moved by r²SCAN's step from its k-point to the true top, and the gap of 6.1 eV is DD-RSH-CAM's by our DFT code. These values leave out spin–orbit coupling, which narrows the ground state's gap by 0.07 eV. DD-RSH-CAM's share of exact exchange falls from 100% at short range to 24% at long range, which is the inverse of the crystal's electronic permittivity, and is half way between at 0.3 Å. Where a band edge is made of d levels whose shell isn't full, DD-RSH-CAM's gap can be far too wide: by 1 to 3 eV in the monoxides from MnO to NiO (Liu et al., 2020, J. Phys.: Condens. Matter 32, 015502). In our tests it is 0.7 eV too wide in TiO₂, whose shell is empty, and in LiCoO₂, whose cobalt has no moment, it is 6.5 eV where HSE06 gives 4.2.", "A charge of +1 or +2 isn't counted, since its last carriers may belong to the host, and stay near the defect only in so small a cell. But it may be a real state of the defect.", "As the Fermi level rises through the gap, the defect's charge seems to go from +2 to +1, then 0, then −1, then −2. (+2/+1) isn't settled, and came out 0.47 eV above the valence-band top and 5.66 eV below the conduction-band bottom. (+1/0) isn't settled, and came out 0.82 eV above the valence-band top and 5.31 eV below the conduction-band bottom. (0/−1) lies 1.46 eV above the valence-band top and 4.68 eV below the conduction-band bottom. (−1/−2) lies 1.93 eV above the valence-band top and 4.21 eV below the conduction-band bottom.", "Counting from the valence-band top, the study from r²SCAN's energies, in HSE06's gap of 4.5 eV, has (0/−1) at 1.04 eV; (−1/−2) at 1.57 eV. That puts (0/−1) 3.45 eV and (−1/−2) 2.92 eV below HSE06's conduction-band bottom.", "At a charge of −2, its 6 nearest O (at first 2.16 Å away) move about 0.25 Å outwards. At a charge of −1, with one unpaired electron and 80% of the atoms' spin on one O and one Pt, its 6 nearest O (at first 2.16 Å away) move about 0.2 Å outwards. At a charge of 0, with two unpaired electrons and 89% of the atoms' spin on two O and two Pt, its 6 nearest O (at first 2.16 Å away) move about 0.2 Å outwards. At a charge of +1, with one unpaired electron and 72% of the atoms' spin on three O, its 6 nearest O (at first 2.16 Å away) move about 0.2 Å outwards. At a charge of +2, with two unpaired electrons and 88% of the atoms' spin on two O and one Pt, its 6 nearest O (at first 2.16 Å away) move by up to 0.3 Å outwards and 0.5 Å inwards, and two O have formed a bond of 1.48 Å.", "At a charge of +1, DD-RSH-CAM leaves a force of 1.6 eV/Å, net of any in the perfect cell, on an atom, so that state might gain up to some tenths of an eV by relaxing."], "on_the_method": {"known_error": "This sort of defect wasn't checked systematically, but donors' levels deeper than 0.1 eV were 0.4 eV from measured ones on average, and anion vacancies' 0.2 eV."}}, "run_times": {"this_property": ["Our DFT code, r²SCAN DFPT permittivity and Born charges with their ground state (22 atoms, 32 k-points, further k-points of its own for the field's response): 15 s on 16 vCPUs (AMD EPYC).", "Our DFT code, RPA@r²SCAN dielectric matrix at one q-point with its ground state (22 atoms, 4 k-points, 1,243 empty bands, 150 eV screening cutoff): 32 s on 16 vCPUs (AMD EPYC).", "Our DFT code, DD-RSH-CAM single point (22 atoms, 3×3×3 k-mesh): 46 s on 16 vCPUs (AMD EPYC).", "Our DFT code, DD-RSH-CAM's screened stand-in single point with band energies (22 atoms, 3×3×3 k-mesh, bands at 3 k-points): 1.9 min on 16 vCPUs (AMD EPYC).", "Our DFT code, r²SCAN single point (22 atoms, 32 k-points): 12 s on 4 vCPUs (AMD EPYC).", "Our DFT code, HSE06 single point with band energies (22 atoms, 3×3×3 k-mesh, bands at 3 k-points): 65 s on 16 vCPUs (AMD EPYC).", "Our DFT code, r²SCAN single point with band energies (22 atoms, 80 k-points, bands at 4 k-points): 21 s on 4 vCPUs (AMD EPYC).", "Our DFT code, r²SCAN DFPT Γ-point phonons, permittivity and Born charges with their ground state (22 atoms, 32 k-points, further k-points of its own for the field's response): 38 s on 16 vCPUs (AMD EPYC).", "pydefect, finite-size charge corrections, 39 runs: 2 to 5 s each on 4 vCPUs, summing to 97 s.", "Its runs, timed or not, include those on the perfect crystal, and the semilocal search for the defect's structures."]}}